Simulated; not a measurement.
{"formula": "Rb2ThTeO6", "space_group": "Fm-3m", "property": "effective masses", "method": {"name": "r²SCAN without spin–orbit coupling or phonons, as the bare bands' conductivity masses, averaged over each edge's carriers at 300 K", "program": "The DFT code and BoltzTraP2 26.3.1", "known_error": "We have no test on the bands of thorium, whose masses depend strongly on the functional."}, "notes": ["The distance to the next band is the least at one k-point, among the states within 0.1 eV of the edge.", "In reality an actinide's 5f bands are much changed by spin–orbit coupling and by correlation, which are left out, so the figures for any edge that is made of them are only a rough guide.", "The remaining notes are on the crystal's structure and ground state.", "The gap in r²SCAN is typically 20 to 30% too narrow, by our tests."], "structure": {"cell": {"a": 8.504}, "sites": [["Rb", "8c", 0.25, 0.25, 0.25], ["Th", "4a", 0, 0, 0], ["Te", "4b", 0.5, 0.5, 0.5], ["O", "24e", 0.2713, 0, 0]], "relaxed_in": "r²SCAN", "starting_structure": "a calculated one from the Alexandria database"}, "values": {"electron_mass_mₑ": 0.67, "electron_density_of_states_mass_mₑ": 1.3, "effective_density_of_conduction_states_at_300_K_per_cm3": 3.9e+19, "conduction_bottom_at": "X", "distance_to_the_next_conduction_band_eV": 1.79, "hole_mass_mₑ": 2.5, "hole_density_of_states_mass_mₑ": 9.7, "effective_density_of_valence_states_at_300_K_per_cm3": 7.6e+20, "valence_top_at": "Γ", "distance_to_the_next_valence_band_eV": 0.0}, "ground_state": {"method": "r²SCAN", "program": "dft", "energy_above_hull_meV_per_atom": 0, "magnetic_order": "none"}, "notes_on_the_results": {"notes": ["Three bands meet at the valence top, to within 5 meV."]}, "run_times": {"this_property": ["r²SCAN single point with band energies, 3 runs (10 atoms, 4×4×4 k-mesh): from 5 s (bands at 20 k-points) to 9 s (bands at 116 k-points) on 4 vCPUs (AMD EPYC), summing to 20 s.", "r²SCAN single point with band energies, 3 runs (10 atoms, 4×4×4 k-mesh): from 8 s (bands at 178 k-points) to 13 s (bands at 320 k-points) on 16 vCPUs (Intel Xeon), summing to 30 s.", "BoltzTraP2, band interpolation and Boltzmann transport (10 atoms, 4 bands, 305 irreducible k-points): 12 s on 4 vCPUs (AMD EPYC).", "Together these used 10 vCPU-minutes."]}}